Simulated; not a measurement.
{"formula": "Tl2AgCrCl6", "space_group": "C2/m", "property": "magnetic ground state among collinear orders", "method": {"name": "r²SCAN+U+rVV10 (U = 1 eV on Cr)", "program": "dft", "known_error": "On oxides and halides with a U in our tests, it told rightly whether a magnet has a net moment or is an antiferromagnet in 158 of 184, missed measured ordered moments by 0.3 μB on average, and gave an order to 10 of 11 that really have none. Its competing phases and elements may have used any of our builds. Put on one zero, their energies agreed within 0.13 meV per atom in nine of ten, but about one magnetic run in fifty ended in another state."}, "notes": ["The moments are spins alone, and a site's is that within a sphere whose radius is about 0.4 of its atom's shortest bond.", "The values with spin–orbit coupling rest on a further run, with no atom moved and the spins started along c. All the others leave it out.", "In our tests on five chlorides and bromides, the gap in r²SCAN with a U was up to 1.5 eV too narrow."], "caution": "Some of these results are doubtful; see the notes after them.", "structure": {"cell": {"a": 12.111, "b": 6.96, "c": 7.17, "beta": 125.73}, "sites": [["Tl", "4i", 0.25, 0, 0.7472], ["Ag", "2a", 0, 0, 0], ["Cr", "2d", 0, 0.5, 0.5], ["Cl", "4i", 0.2642, 0, 0.2083], ["Cl", "8j", 0.0302, 0.2614, 0.2996]], "relaxed_in": "r²SCAN+U+rVV10 (U = 1 eV on Cr)", "starting_structure": "a calculated one from the Open Quantum Materials Database"}, "values": {"magnetic_order": "antiferromagnetic", "kind_of_order_is_decided_in_this_method": true, "net_moment_μB_per_formula_unit": 0.0, "site_moments_μB": {"Cr": [2.77, -2.77]}, "with_spin_orbit": {"sizes_of_spin_moments_μB": {"Cr": 2.77}}, "without_it_on_the_same_k_points": {"sizes_of_spin_moments_μB": {"Cr": 2.77}}, "list_of_orders": [{"order": "the ground state's order (spins opposed in all of the Cr–Cr pairs at 6.96 Å, half at 6.98 Å, half at 7.03 Å and none at 7.17 Å)", "energy_meV_per_magnetic_atom": -3.7}, {"order": "spins opposed in all of the Cr–Cr pairs at 6.96 Å, half at 6.98 Å, half at 7.03 Å and all at 7.17 Å", "energy_meV_per_magnetic_atom": -3.2}, {"order": "spins opposed in none of the Cr–Cr pairs at 6.96 Å, none at 6.98 Å, all at 7.03 Å and all at 7.17 Å", "energy_meV_per_magnetic_atom": -3.2}, {"order": "spins opposed in none of the Cr–Cr pairs at 6.96 Å, all at 6.98 Å, all at 7.03 Å and none at 7.17 Å", "energy_meV_per_magnetic_atom": -3.2}, {"order": "parallel spins", "energy_meV_per_magnetic_atom": 0}]}, "ground_state": {"method": "r²SCAN+U+rVV10", "program": "dft", "energy_above_hull_meV_per_atom": 4}, "notes_on_the_results": {"notes": ["By their coarse meshes of k-points, the list's energies can be several meV off.", "Spins are opposed in all of the Cr–Cr pairs at 6.96 Å and in half at 6.98 Å. The spins form alternating (110) layers, 5.7 Å apart. With its spins parallel, the net moment is 3.00 μB per formula unit, which counts the spin outside the spheres too.", "This is the lowest state found from seven collinear starts. The list's distances and energies, per Cr, are from rougher runs with fewer k-points, on the structure relaxed from parallel spins. With the full k-points, and relaxed only where that promised a gain, this state lies 3.7 meV per Cr below parallel spins. Relaxing this order promised next to no gain, so its structure is the one to which the parallel start relaxed. The list leaves out further states, from −2.9 up."]}}